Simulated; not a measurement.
{"formula": "PtGa2Al6", "space_group": "Immm", "property": "relaxed structure and formation energy", "method": {"name": "r²SCAN", "program": "dft", "known_error": "On alloys and other crystals with few anions or none in our tests, it missed measured formation enthalpies by 0.05 eV per atom and volumes by 1.5% on average. Its competing phases and elements may have used any of our builds. Put on one zero, their energies agreed within 0.13 meV per atom in nine of ten, but about one magnetic run in fifty ended in another state."}, "notes": ["A learned potential took the relaxation's first steps, and DFT finished it. No distortion of lower symmetry was looked for, except any that an order of spins or orbitals brings, so the crystal may be unstable against one.", "The values with spin–orbit coupling rest on a further run, with no atom moved. All the others leave it out.", "The hull is built from a list of measured and predicted phases of these elements, in the same method. Most of those were relaxed by a learned potential and then loosely by DFT, which in a few left the potential's cell as it was.", "In our tests the cohesive energies of 22 transition metals missed by 0.4 eV per atom on average, and a compound carries its elements' errors in proportion.", "The states at the Fermi level are averaged over about 0.1 eV.", "A label such as Al1 counts that element's sites, in the structure's order.", "The formation energy is relative to fcc Pt, α-Ga and fcc Al.", "Our list of phases has no other structure of this formula, so none was compared."], "structure": {"cell": {"a": 4.3, "b": 5.915, "c": 12.646}, "sites": [["Pt", "2a", 0, 0, 0], ["Ga", "4i", 0, 0, 0.332], ["Al", "4h", 0, 0.2629, 0.5], ["Al", "8l", 0, 0.2479, 0.1614]], "relaxed_in": "r²SCAN", "before_relaxation": {"source": "a calculated one from the Alexandria database", "space_group": "Immm", "cell": {"a": 4.355, "b": 5.914, "c": 12.789}, "sites": [["Pt", "2a", 0, 0, 0], ["Ga", "4i", 0, 0, 0.3316], ["Al", "4h", 0, 0.2621, 0.5], ["Al", "8l", 0, 0.2498, 0.1612]]}}, "values": {"formation_energy_eV_per_atom": -0.343, "energy_above_hull_meV_per_atom": 24, "cohesive_energy_eV_per_atom": 4.0, "band_gap_eV": 0.0, "states_at_fermi_level_per_eV_per_atom": 0.22, "unenhanced_sommerfeld_coefficient_mJ_per_K2_per_mol_of_atoms": 0.53, "density_g_per_cm3": 5.13, "volume_Å3_per_atom": 17.87, "magnetic_order": "none", "formation_energy_with_spin_orbit_eV_per_atom": -0.343, "band_gap_with_spin_orbit_eV": 0.0, "states_at_fermi_level_with_spin_orbit_per_eV_per_atom": 0.23, "dimensions_of_bonding": 3, "is_polar": false, "nearest_neighbours_Å": {"Pt–Al": 2.51, "Ga–Al": 2.61}, "neighbours": {"Pt": "8 Al (4 at 2.51 and 4 at 2.57 Å) [cube]", "Ga": "8 Al (2 at 2.61, 4 at 2.62 and 2 at 2.63 Å) [cube]", "Al1": "2 Pt at 2.57 Å, 2 Ga at 2.63 Å and 6 Al (1 at 2.81, 4 at 2.97 and 1 at 3.11 Å)", "Al2": "1 Pt at 2.51 Å, 3 Ga (1 at 2.61 and 2 at 2.62 Å) and 6 Al at 2.93 to 3.11 Å"}, "lowest_mixture_of_other_formulas": [{"formula": "PtGaAl4", "space_group": "I4_1/amd", "share_of_atoms": 0.667, "formation_energy_eV_per_atom": -0.55, "structure_is_from": "Alexandria"}, {"formula": "Al", "share_of_atoms": 0.222}, {"formula": "Ga", "share_of_atoms": 0.111}], "energy_above_that_mixture_meV_per_atom": 24}, "notes_on_the_results": {"notes": ["The relaxed crystal is itself among the listed phases, one from Alexandria.", "No moments survive from a start with parallel spins.", "Its electrons could fill whole bands, but these overlap the next by at least 1.64 eV."]}, "run_times": {"relaxation_and_ground_state": ["The learned potential PET-MAD, first guess at the structure, which DFT may not use (9 atoms): 13 s on 4 vCPUs (AMD EPYC).", "r²SCAN single point, 4 runs (9 atoms): from 6 s (192 k-points, light settings) to 15 s (560 k-points) on 4 vCPUs (AMD EPYC), summing to 42 s.", "r²SCAN relaxation, 2 runs (9 atoms): 7 s (240 k-points, 5 steps) and 11 s (560 k-points, 7 steps) on 16 vCPUs (AMD EPYC).", "r²SCAN single point with band energies (9 atoms, 320 k-points, bands at 233 k-points): 8 s on 16 vCPUs (AMD EPYC).", "r²SCAN single point with density of states (9 atoms, 135 k-points, 1,080-point k-mesh for the density of states): 8 s on 16 vCPUs (AMD EPYC).", "r²SCAN+SOC single point with density of states (9 atoms, 135 k-points, 1,080-point k-mesh for the density of states): 16 s on 16 vCPUs (AMD EPYC).", "Together these used 17 vCPU-minutes."]}}